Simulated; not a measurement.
{"formula": "Nb2WSeS5", "space_group": "Cm", "property": "plasma frequency and Fermi velocity", "method": {"name": "r²SCAN+rVV10", "program": "The DFT code and BoltzTraP2 26.3.1", "known_error": "In our tests on 28 metals, its plasma frequencies missed the measured ones by 13% in the median and were mostly too high, most of all in the magnets Fe and FeSn, at 1.7 and 2.6 times the measured."}, "notes": ["BoltzTraP2 interpolated the bands from 889 irreducible k-points. The sums over the Fermi surface are at 300 K, without spin–orbit coupling. The plasma frequency is Drude's, unscreened. All electrons are taken to have one mean free path λ, which isn't calculated. Correlations that make electrons heavier are left out."], "structure": {"cell": {"a": 5.739, "b": 9.914, "c": 6.439, "beta": 106.83}, "sites": [["Nb", "4b", 0, 0.1681, 0], ["W", "2a", 0.4927, 0, 0.9992], ["Se", "2a", 0.7335, 0, 0.723], ["S", "2a", 0.9011, 0, 0.2434], ["S", "4b", 0.2527, 0.1631, 0.7492], ["S", "4b", 0.4163, 0.163, 0.2508]], "relaxed_in": "r²SCAN+rVV10", "starting_structure": "a calculated one, made by putting other elements into a structure from the Materials Project or the Crystallography Open Database and relaxing it with the learned potential PET-OMat"}, "values": {"plasma_frequency_eV": 2.72, "rms_fermi_velocity_1e5_m_per_s": 3.13, "resistivity_times_mean_free_path_1e-16_ohm_m2": 21.3, "lowest_plasma_frequency_eV": 0.41, "highest_plasma_frequency_eV": 3.35, "resistivity_times_mean_free_path_along_best_axis_1e-16_ohm_m2": 14.3, "resistivity_times_mean_free_path_along_worst_axis_1e-16_ohm_m2": 814}, "ground_state": {"method": "r²SCAN+rVV10", "program": "dft", "energy_above_hull_meV_per_atom": 31, "magnetic_order": "none"}, "notes_on_the_results": {"notes": ["The plasma frequency is 3.35 eV along a, 3.30 along b and 0.41 normal to the ab plane, with a root mean square of 2.72. On their own k-mesh, these sums have 0.56 states per eV and atom at the Fermi level.", "The resistivity times λ is 14.3 × 10⁻¹⁶ Ω m² along a, 14.4 along b and 814 normal to the ab plane, with a harmonic mean of 21.3."]}, "run_times": {"this_property": ["r²SCAN+rVV10 single point with band energies, 5 runs (9 atoms, 294 k-points): from 15 s (bands at 129 k-points) to 33 s (bands at 889 k-points) on 16 vCPUs (AMD EPYC), summing to 1.7 min.", "BoltzTraP2, band interpolation and Boltzmann transport, 3 runs (9 atoms, 4 bands): from 4 s (129 irreducible k-points) to 8 s (889 irreducible k-points) on 4 vCPUs (AMD EPYC), summing to 16 s.", "Together these used 28 vCPU-minutes."]}}